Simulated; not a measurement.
{"formula": "Ni2PdGa", "space_group": "P4/mmm", "property": "Bader charges", "method": {"name": "r²SCAN, with Bader's analysis of the density", "program": "our DFT code", "known_error": "In our tests on over 100 crystals, our DFT code's and VASP's mean charges of an element differed by 0.01 e in the median, and by about 0.3 e at most, in perchlorates, where our DFT code's match a calculation with all the electrons."}, "notes": ["A Bader charge is not an oxidation state: in a salt it's usually smaller, and in an alloy it also counts how the atoms share the space.", "Our own script averages the atoms' charges, and gives any maximum of the density on a bond between two like atoms of a non-metal or metalloid to those atoms.", "Electrons between the atoms, as in an electride, count as an atom's unless the density has a maximum there.", "The remaining notes are on the crystal's structure and ground state.", "r²SCAN can give a metal moments that are too large, or that the real one lacks, and can choose the wrong order."], "values": {"mean_charges_e": {"Ni": -0.01, "Pd": -0.53, "Ga": 0.56}, "mean_basin_volumes_Å3": {"Ni": 11.4, "Pd": 15.4, "Ga": 11.3}}, "structure": {"cell": {"a": 3.649, "c": 3.71}, "sites": [["Ni", "2e", 0, 0.5, 0.5], ["Pd", "1a", 0, 0, 0], ["Ga", "1c", 0.5, 0.5, 0]], "relaxed_in": "r²SCAN", "starting_structure": "a calculated one from the Alexandria database"}, "ground_state": {"method": "r²SCAN", "program": "our DFT code", "energy_above_hull_meV_per_atom": 85, "magnetic_order": "ferromagnetic"}, "run_times": {"this_property": ["Our DFT code, r²SCAN single point with Bader charges (4 atoms, 4,056 k-points, spin-polarised): 59 s on 4 vCPUs (AMD EPYC)."]}}